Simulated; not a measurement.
{"formula": "BiRu2O7", "space_group": "I2_12_12_1", "property": "orbital make-up of the electronic states", "method": {"name": "r²SCAN, with Löwdin's projections of the states", "program": "our DFT code", "known_error": "In our tests on 61 crystals, our DFT code and VASP agreed within 0.05 eV on a centre and 1 point on a share nine times in ten, but another choice of orbitals often changes a share by 10 to 60% of itself, and typically moves a centre by 0.1 eV, or by 0.3 for an early metal's d and 0.7 for a metal's p."}, "notes": ["Our DFT code projects the states on free atoms' orbitals, made orthogonal by Löwdin's method, and our own script averages over energy, so counts and shares are approximate.", "A shell's centre is the mean energy of the middle 80% of its filled states, over all its element's atoms, and its marks are the means around their 10% and 90% points. Its count includes its share of the bonds, so a formally empty shell has one too.", "What a shell has below the lowest energy that is counted, as in the 2s bands of N, O and F, is left out, so its count can be short.", "Energies are from the Fermi level, and states are counted down to −12 eV, or −17 for Bi 6s. A shell may have gaps between its marks, so its centre is a mean and needn't be a level. Weight in a distant band can pull a mark far out, and the centre too.", "Densities of states are of both spins, and are converged to about 5%, except beside narrow peaks and in dips. Those at the Fermi level are averaged over about 0.1 eV, so beside a steep edge they take in its tail.", "The rest of the states lies in shells that aren't named, such as most elements' outer s, or in no orbital, as between the atoms. Most metals' empty p shells aren't projected on, so their neighbours' counts and shares take in part of that weight.", "These states are calculated without spin–orbit coupling, which would split Bi 6p.", "The remaining notes are on the crystal's structure and ground state.", "Without a U, r²SCAN can turn an insulating oxide or halide with moments into a metal.", "The magnetic orders were compared without spin–orbit coupling, which is strong on Ru, and can change which is lowest.", "r²SCAN can give a metal moments that are too large, or that the real one lacks, and can choose the wrong order."], "structure": {"cell": {"a": 7.161, "b": 7.246, "c": 10.181}, "sites": [["Bi", "4b", 0.25, 0.199, 0], ["Ru", "4a", 0.9912, 0, 0.25], ["Ru", "4b", 0.25, 0.7401, 0], ["O", "4c", 0, 0.25, 0.1755], ["O", "4c", 0, 0.25, 0.5532], ["O", "4c", 0, 0.25, 0.8996], ["O", "8d", 0.1907, 0.4376, 0.3728], ["O", "8d", 0.1929, 0.0477, 0.3785]], "relaxed_in": "r²SCAN", "starting_structure": "a calculated one from the Materials Project"}, "values": {"filled_shells": {"Bi 6s": {"electrons_per_atom": 1.5, "centre_eV": -8.87, "lower_mark_eV": -10.7, "upper_mark_eV": -1.8}, "Bi 6p": {"electrons_per_atom": 1.2, "centre_eV": -4.33, "lower_mark_eV": -6.8, "upper_mark_eV": -1.5}, "Ru 4d": {"electrons_per_atom": 5.6, "centre_eV": -4.42, "lower_mark_eV": -7.4, "upper_mark_eV": -0.6}, "O 2p": {"electrons_per_atom": 4.8, "centre_eV": -3.68, "lower_mark_eV": -6.9, "upper_mark_eV": -1.2}}, "states_at_the_fermi_level_per_eV_per_atom": 0.17, "mean_states_per_eV_per_atom_in_ranges_from_the_fermi_level": {"−1.5 to 0 eV": 0.47, "−0.3 to 0 eV": 0.51, "0 to 0.3 eV": 0.14, "0 to 1.5 eV": 0.37}, "shares_at_the_fermi_level_percent": {"O 2p": 55, "Ru 4d": 36, "Bi 6s": 4, "Bi 6p": 2, "the rest": 3}, "states_at_the_fermi_level_per_eV_per_atom_of_its_element": {"Bi 6s": 0.068, "Bi 6p": 0.033, "Ru 4d": 0.3, "O 2p": 0.13}}, "ground_state": {"method": "r²SCAN", "program": "our DFT code", "energy_above_hull_meV_per_atom": 94, "magnetic_order": "antiferromagnetic"}, "notes_on_the_results": {"notes": ["Within 1.5 eV of the Fermi level the density of states, per eV and atom and averaged over about 0.1 eV, is highest (0.68) at −0.50 eV. It stays above half of that from −0.72 to −0.12 eV. Within 1.5 eV of the Fermi level it is lowest (0.13) at +0.10 eV."]}, "run_times": {"this_property": ["Our DFT code, r²SCAN single point with density of states (40 atoms, 100 k-points, 567-point k-mesh for the density of states, spin-polarised): 8.3 min on 16 vCPUs (AMD EPYC)."]}}